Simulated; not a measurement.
{"material": "amorphous SiO₂/largely crystalline HfO₂ with an oxide layer of 50% Ba and 50% Yb", "family": "dipole layers between amorphous silica and largely crystalline hafnia", "design": {"dopant": "Ba", "codopant": "Yb", "share": 50}, "added_cations_1e14_per_cm2": {"Ba": 3.63, "Yb": 3.63}, "method": "Learned potentials made this structure. NEP89 quenched the two films, and PET-MAD relaxed them, and then, with every mass set to 25 u, melted the middle of the stack at 5000 K, held it at 3200 K for 4.5 ps, cooled it to 1400 K in 9 ps and then to 100 K, and relaxed it. r²SCAN in VASP at 420 eV (PAW, Γ point, dipole correction) then relaxed it for up to 12 steps, towards 0.12 eV/Å. Atoms tagged 0 stayed where the potentials put them, and those tagged 2 moved as one body. A threshold shift is the vacuum step of a blank, which is the same stack with a layer of HfO₂, less this stack's. The learned potential is poor for open 4f shells, so it melted Lu in place of Yb, and only the DFT relaxation tells the two apart. There Yb is trivalent, with its 4f electrons held in the core, so their levels are left out of the gap. Our DFT code has no PAW file of Eu, Gd or Yb with 4f in the core, so VASP calculated these cells. The undoped ones are our DFT code's.", "check_against_measurements": "This method missed its check: for six elements, differences between mean shifts were 0.32 V off, where 0.25 was allowed and predicting no change gives 0.44. That supports a large change's direction, and not its size. The other quantities are unchecked. No measured shift was compared for Ba. No measured shift was compared for Yb.", "limits": "There is no silicon channel, gate metal or fixed charge, and the layer was put at the interface by hand. The potentials have no explicit long-range electrostatics. PET-MAD's energies favour large dipoles more than r²SCAN's do, so it probably exaggerates differences between layers. The slab's free faces can set its gap. The melt's height is fixed by an assumed volume for each oxide, which the added thickness mostly repeats.", "note": "This is one small glass. Its step scatters from glass to glass by 0.6 to 1.2 V, depending on the layer, so only the mean of many is a prediction. A state's shares are of its weight inside VASP's PAW spheres, and another division would give other shares.", "zero_of_the_shifts": "The blank only adds HfO₂ to HfO₂, which should shift nothing, yet its vacuum step lies 0.26 ± 0.05 V from that of the stack with no layer, for an unknown cause. So the zero of these shifts is unsure by about that much, and those from the blank were mostly more negative than the measured ones.", "threshold_shift_of_all_cells_V": {"mean": -0.922, "standard_error": 0.08, "cells": 127, "mean_from_the_stack_with_no_layer": -0.654}, "r2SCAN": {"vacuum_step_hafnia_less_silica_eV": -0.866, "slab_gap_eV": 3.813, "highest_filled_state_shares": {"O": 0.98, "Si": 0.01, "Hf": 0.0, "Ba": 0.01, "Yb": 0.0}, "lowest_empty_state_shares": {"O": 0.3, "Si": 0.03, "Hf": 0.25, "Ba": 0.13, "Yb": 0.29}, "threshold_shift_V": -0.679, "largest_force_left_eV_per_angstrom": 0.095, "dopants": {"Ba": {"effective_coordination_number": 4.68, "oxygen_bond_angstrom": 2.719, "share_of_its_oxygens_on_Si": 0.71, "share_of_its_oxygens_on_Hf": 0.38}, "Yb": {"effective_coordination_number": 5.02, "oxygen_bond_angstrom": 2.16, "share_of_its_oxygens_on_Si": 0.57, "share_of_its_oxygens_on_Hf": 0.48}}, "Si_O_Si_bridges": 41, "oxygens_on_one_Si": 14, "O_O_bonds": 0}, "structure_from_the_learned_potentials": {"cell_angstrom": [10.5, 10.5, 30.0], "elements": "O Si Si Si O O O Si O O O O O O O Si O O Si Si O O Si O O Si O O Si O Si O Si O Si O O O Si O O O O O Si Si O O O Si O O O O Si O O Si O O O O O Si O Si O Si Si Si O O O O O Hf O Hf O O Hf Hf Hf Hf Hf O O O Hf O O O O Hf O Hf O O O O O O O O O O O O O Hf O Hf Hf O Hf Hf O O O O Hf Hf O O O Hf O O Hf O Hf Hf Hf O O O Hf O O O O Hf O O O O Ba Yb O O O O O O Yb Ba Ba O Yb Ba O Yb", "tags": "111010100110101011000100100011101000011111101111011010101000010100111010111121111111212121222221221212221222122122211111211122211122221122122121111111111111111111", "positions_angstrom": [[2.677, 10.158, 11.942], [6.578, 9.46, 10.751], [4.115, 0.472, 11.986], [6.634, 8.382, 7.734], [4.231, 7.508, 13.097], [3.826, 2.789, 9.049], [7.967, 10.108, 11.261], [9.465, 2.589, 8.502], [0.504, 2.255, 8.038], [1.587, 8.089, 12.678], [5.257, 10.42, 10.962], [0.215, 10.23, 7.995], [6.396, 8.223, 11.775], [9.564, 5.928, 6.314], [4.912, 3.906, 14.031], [0.152, 10.073, 6.36], [1.706, 3.606, 10.586], [6.509, 3.9, 11.802], [8.408, 1.641, 6.065], [4.251, 2.934, 7.509], [5.741, 6.997, 7.736], [7.613, 3.806, 14.257], [5.97, 5.375, 7.657], [7.142, 5.053, 6.593], [7.901, 5.899, 10.927], [5.689, 0.572, 6.327], [8.088, 7.968, 7.191], [10.138, 7.206, 8.625], [0.216, 3.109, 11.157], [1.042, 8.934, 10.157], [6.516, 5.084, 10.677], [8.391, 1.663, 7.7], [2.811, 2.42, 10.261], [6.766, 9.087, 9.176], [2.854, 0.858, 6.373], [1.548, 0.157, 5.7], [4.211, 0.313, 5.657], [1.691, 1.209, 10.108], [9.263, 5.906, 11.786], [9.944, 4.416, 11.81], [5.233, 6.032, 11.096], [10.418, 10.094, 12.231], [2.014, 6.484, 9.794], [4.683, 4.481, 7.21], [1.246, 9.315, 11.713], [9.219, 7.491, 14.392], [6.396, 6.02, 13.406], [9.598, 2.496, 10.118], [3.076, 2.492, 6.448], [5.562, 7.006, 12.41], [10.278, 6.924, 11.123], [6.43, 4.784, 9.092], [9.144, 6.209, 13.377], [9.149, 4.119, 8.105], [0.578, 0.861, 15.904], [2.651, 0.53, 7.983], [4.477, 0.297, 13.55], [9.586, 7.378, 7.091], [9.504, 0.503, 5.666], [8.792, 3.213, 5.666], [6.974, 1.133, 5.476], [3.721, 2.008, 11.538], [6.045, 9.573, 6.821], [6.308, 4.346, 13.423], [5.433, 1.809, 7.363], [8.686, 4.574, 6.611], [0.452, 2.249, 12.452], [8.851, 10.064, 12.637], [0.713, 7.349, 9.814], [1.196, 0.878, 8.617], [8.379, 0.816, 13.528], [10.424, 8.464, 6.194], [1.37, 2.77, 20.862], [4.949, 2.73, 20.778], [1.333, 5.243, 20.449], [8.32, 6.761, 19.356], [10.148, 1.31, 22.709], [3.136, 4.188, 20.331], [4.899, 7.944, 20.88], [10.005, 5.637, 18.639], [4.948, 1.462, 18.969], [10.118, 4.115, 20.36], [10.149, 9.442, 20.423], [6.657, 9.452, 20.374], [6.648, 5.089, 24.097], [10.164, 2.852, 18.817], [4.899, 9.041, 24.462], [6.618, 2.853, 18.685], [4.899, 7.673, 22.991], [9.838, 8.095, 18.863], [3.143, 3.838, 22.511], [6.647, 6.557, 22.703], [10.151, 3.838, 22.514], [10.147, 5.087, 24.1], [3.145, 1.309, 22.706], [1.34, 1.506, 19.236], [4.895, 3.792, 24.462], [1.4, 9.038, 24.463], [8.389, 10.46, 20.685], [10.146, 6.557, 22.707], [3.87, 8.529, 18.67], [1.4, 3.791, 24.474], [1.397, 0.98, 24.524], [8.397, 0.984, 24.523], [1.576, 8.288, 17.535], [8.394, 6.236, 24.521], [6.654, 3.836, 22.514], [4.898, 0.982, 24.516], [6.681, 5.572, 18.675], [4.898, 2.423, 22.99], [6.655, 9.086, 22.508], [3.039, 9.794, 17.158], [1.397, 7.672, 22.988], [1.396, 6.234, 24.521], [8.398, 7.674, 22.989], [1.284, 6.774, 19.015], [1.408, 0.002, 20.731], [4.945, 0.057, 20.606], [9.704, 0.052, 16.167], [1.468, 7.958, 20.633], [10.148, 10.334, 24.094], [3.233, 9.435, 20.448], [3.088, 0.361, 19.0], [8.362, 5.23, 20.642], [3.149, 6.558, 22.707], [6.65, 10.338, 24.093], [10.15, 9.087, 22.507], [8.358, 2.744, 20.839], [6.608, 4.045, 20.344], [8.379, 7.955, 20.928], [1.397, 2.425, 22.998], [8.4, 2.427, 22.996], [3.147, 10.334, 24.093], [8.403, 3.792, 24.472], [4.543, 0.876, 16.977], [4.914, 5.263, 20.53], [3.146, 5.087, 24.098], [6.651, 1.309, 22.703], [10.212, 0.264, 18.907], [4.899, 6.234, 24.524], [8.401, 9.041, 24.464], [4.968, 6.823, 19.194], [3.147, 9.086, 22.506], [3.133, 5.897, 18.792], [3.15, 2.887, 18.85], [0.218, 2.314, 15.273], [2.507, 5.784, 12.045], [10.129, 8.611, 16.762], [8.529, 8.751, 13.574], [1.751, 10.407, 15.166], [8.39, 7.339, 15.825], [6.643, 0.25, 18.725], [6.717, 8.038, 18.895], [1.565, 1.098, 17.194], [9.344, 2.592, 13.725], [3.373, 2.354, 15.125], [8.068, 4.624, 16.657], [0.2, 7.756, 14.934], [8.418, 1.45, 19.151], [6.435, 9.906, 15.622], [4.11, 8.876, 15.806], [3.016, 9.033, 13.983]]}, "structure_after_r2SCAN": {"cell_angstrom": [10.5, 10.5, 30.0], "elements": "O Si Si Si O O O Si O O O O O O O Si O O Si Si O O Si O O Si O O Si O Si O Si O Si O O O Si O O O O O Si Si O O O Si O O O O Si O O Si O O O O O Si O Si O Si Si Si O O O O O Hf O Hf O O Hf Hf Hf Hf Hf O O O Hf O O O O Hf O Hf O O O O O O O O O O O O O Hf O Hf Hf O Hf Hf O O O O Hf Hf O O O Hf O O Hf O Hf Hf Hf O O O Hf O O O O Hf O O O O Ba Yb O O O O O O Yb Ba Ba O Yb Ba O Yb", "tags": "111010100110101011000100100011101000011111101111011010101000010100111010111121111111212121222221221212221222122122211111211122211122221122122121111111111111111111", "positions_angstrom": [[2.781, 10.117, 11.892], [6.655, 9.469, 10.758], [4.176, 0.489, 11.989], [6.634, 8.382, 7.734], [4.358, 7.509, 13.178], [3.826, 2.789, 9.049], [8.07, 10.087, 11.238], [9.465, 2.589, 8.502], [0.504, 2.255, 8.038], [1.73, 8.065, 12.696], [5.363, 10.457, 11.006], [0.215, 10.23, 7.995], [6.478, 8.228, 11.779], [9.564, 5.928, 6.314], [4.926, 3.963, 13.939], [0.152, 10.073, 6.36], [1.709, 3.602, 10.593], [6.605, 3.898, 11.788], [8.408, 1.641, 6.065], [4.251, 2.934, 7.509], [5.741, 6.997, 7.736], [7.627, 3.763, 14.288], [5.97, 5.375, 7.657], [7.142, 5.053, 6.593], [8.003, 5.883, 10.904], [5.689, 0.572, 6.327], [8.088, 7.968, 7.191], [10.138, 7.206, 8.625], [0.231, 3.072, 11.165], [1.117, 8.867, 10.161], [6.596, 5.092, 10.673], [8.391, 1.663, 7.7], [2.816, 2.415, 10.264], [6.766, 9.087, 9.176], [2.854, 0.858, 6.373], [1.548, 0.157, 5.7], [4.211, 0.313, 5.657], [1.694, 1.202, 10.108], [9.346, 5.868, 11.804], [9.942, 4.339, 11.892], [5.328, 6.046, 11.132], [10.519, 10.028, 12.225], [2.092, 6.45, 9.661], [4.683, 4.481, 7.21], [1.352, 9.268, 11.711], [9.296, 7.52, 14.389], [6.528, 6.006, 13.409], [9.599, 2.504, 10.115], [3.076, 2.492, 6.448], [5.674, 7.017, 12.453], [10.435, 6.789, 11.111], [6.43, 4.784, 9.092], [9.234, 6.221, 13.388], [9.149, 4.119, 8.105], [0.691, 0.947, 15.942], [2.651, 0.53, 7.983], [4.485, 0.344, 13.568], [9.586, 7.378, 7.091], [9.504, 0.503, 5.666], [8.792, 3.213, 5.666], [6.974, 1.133, 5.476], [3.748, 2.011, 11.526], [6.045, 9.573, 6.821], [6.374, 4.335, 13.403], [5.433, 1.809, 7.363], [8.686, 4.574, 6.611], [0.478, 2.167, 12.425], [8.95, 10.065, 12.623], [0.78, 7.296, 9.766], [1.196, 0.878, 8.617], [8.504, 0.826, 13.513], [10.424, 8.464, 6.194], [1.466, 2.997, 20.886], [5.034, 2.962, 20.808], [1.419, 5.463, 20.499], [8.404, 6.981, 19.393], [10.231, 1.575, 22.728], [3.223, 4.406, 20.363], [4.992, 8.187, 20.916], [10.105, 5.863, 18.697], [5.02, 1.673, 19.017], [10.206, 4.344, 20.386], [10.232, 9.673, 20.444], [6.744, 9.676, 20.394], [6.731, 5.354, 24.116], [10.268, 3.077, 18.858], [4.982, 9.306, 24.481], [6.686, 3.072, 18.721], [4.982, 7.938, 23.01], [9.917, 8.318, 18.886], [3.226, 4.103, 22.53], [6.73, 6.822, 22.722], [10.234, 4.103, 22.533], [10.23, 5.352, 24.119], [3.229, 1.574, 22.725], [1.433, 1.719, 19.268], [4.978, 4.056, 24.481], [1.483, 9.302, 24.482], [8.466, 10.683, 20.698], [10.23, 6.822, 22.726], [3.938, 8.721, 18.728], [1.483, 4.056, 24.493], [1.48, 1.245, 24.543], [8.48, 1.249, 24.542], [1.677, 8.427, 17.574], [8.477, 6.5, 24.54], [6.738, 4.101, 22.533], [4.982, 1.247, 24.535], [6.748, 5.79, 18.738], [4.981, 2.688, 23.009], [6.738, 9.351, 22.527], [3.126, 9.939, 17.216], [1.48, 7.937, 23.007], [1.48, 6.499, 24.54], [8.481, 7.939, 23.008], [1.375, 6.971, 19.087], [1.495, 0.232, 20.762], [5.037, 0.284, 20.608], [9.807, 0.157, 16.22], [1.544, 8.196, 20.67], [10.231, 10.599, 24.113], [3.309, 9.666, 20.484], [3.168, 0.561, 19.031], [8.446, 5.46, 20.66], [3.232, 6.823, 22.726], [6.733, 10.602, 24.112], [10.233, 9.352, 22.526], [8.442, 2.99, 20.869], [6.689, 4.273, 20.377], [8.454, 8.191, 20.944], [1.48, 2.69, 23.017], [8.483, 2.692, 23.014], [3.23, 10.599, 24.112], [8.486, 4.057, 24.491], [4.628, 1.022, 17.025], [5.0, 5.485, 20.586], [3.23, 5.351, 24.117], [6.734, 1.573, 22.722], [10.303, 0.5, 18.955], [4.982, 6.499, 24.543], [8.484, 9.306, 24.483], [5.044, 7.03, 19.265], [3.23, 9.351, 22.525], [3.222, 6.094, 18.868], [3.25, 3.088, 18.89], [0.402, 2.363, 15.214], [2.654, 5.803, 11.947], [10.266, 8.693, 16.75], [8.618, 8.752, 13.551], [1.841, 10.414, 15.27], [8.458, 7.402, 15.829], [6.735, 0.462, 18.734], [6.791, 8.254, 18.914], [1.664, 1.252, 17.227], [9.43, 2.622, 13.735], [3.445, 2.415, 15.119], [8.024, 4.869, 16.628], [0.28, 7.761, 14.948], [8.505, 1.682, 19.19], [6.549, 10.007, 15.94], [4.207, 9.0, 15.887], [3.148, 9.058, 14.028]]}, "run_times": ["melt and quench of 2 cells with the learned potential PET-MAD, 64 runs (162 atoms): 2,030 to 5,521 s each on 4 vCPUs (AMD EPYC, Intel Xeon).", "r²SCAN relaxation in VASP, 128 runs (162 atoms): 865 to 6,816 s each on 16 vCPUs (AMD EPYC, Intel Xeon).", "HSE06 single point in VASP, 4 runs (162 atoms): 1,138 to 2,024 s each on 16 vCPUs (AMD EPYC, Intel Xeon)."]}